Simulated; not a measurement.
{"formula": "Na2GaBS4", "space_group": "I-4", "property": "electric field gradients and quadrupole couplings", "method": {"name": "r²SCAN", "program": "dft", "known_error": "In our tests on 74 crystals, 83 quadrupole couplings of various elements lay typically 10% from the measured ones, and within 25% four times in five, though small ones can be far off."}, "notes": ["The gradients are for atoms at rest. Vzz is the tensor's principal value of largest size. A coupling is the size of eQVzz/h, for the isotope's tabulated quadrupole moment Q (Stone, IAEA, INDC(NDS)-0833, 2021). A site's number counts its element's sites in the structure's order.", "The remaining notes are on the crystal's structure and ground state.", "The gap in r²SCAN is typically 20 to 30% too narrow, by our tests."], "structure": {"cell": {"a": 6.139, "c": 8.336}, "sites": [["Na", "2a", 0, 0, 0], ["Na", "2c", 0, 0.5, 0.25], ["Ga", "2b", 0, 0, 0.5], ["B", "2d", 0, 0.5, 0.75], ["S", "8g", 0.1641, 0.2821, 0.6316]], "relaxed_in": "r²SCAN", "starting_structure": "a calculated one from the Alexandria database"}, "values": {"sites": {"Na1": {"Vzz_1e21_V_per_m2": 1.27, "asymmetry": 0.0, "isotope": "23Na", "quadrupole_coupling_size_MHz": 3.18, "highest_NQR_line_MHz": 1.59}, "Na2": {"Vzz_1e21_V_per_m2": 1.03, "asymmetry": 0.0, "isotope": "23Na", "quadrupole_coupling_size_MHz": 2.6, "highest_NQR_line_MHz": 1.3}, "Ga": {"Vzz_1e21_V_per_m2": 3.72, "asymmetry": 0.0, "Vzz_axis": "along c", "isotope": "69Ga", "quadrupole_coupling_size_MHz": 15.4, "highest_NQR_line_MHz": 7.69}, "B": {"Vzz_1e21_V_per_m2": 0.21, "asymmetry": 0.0, "isotope": "11B", "quadrupole_coupling_size_MHz": 0.207, "highest_NQR_line_MHz": 0.104}, "S": {"Vzz_1e21_V_per_m2": 12.0, "asymmetry": 0.76, "isotope": "33S", "quadrupole_coupling_size_MHz": 20.1, "highest_NQR_line_MHz": 11.0}}}, "ground_state": {"method": "r²SCAN", "program": "dft", "energy_above_hull_meV_per_atom": 43, "magnetic_order": "none"}, "notes_on_the_results": {"notes": ["By Löwdin's projections, Ga's p orbital along the axis of Vzz holds 0.57 electrons, and the two across it 0.60 each on average. These counts move charge from anions to cations, so they compare only between sites with like neighbours, and to about 0.03 electron. In our tests an imbalance of under 0.2 electron followed the gradient poorly."]}, "run_times": {"this_property": ["r²SCAN single point with electric field gradients (8 atoms, 6×6×6 k-mesh): 15 s on 4 vCPUs (Intel Xeon).", "r²SCAN single point (8 atoms, 6×6×6 k-mesh): 17 s on 4 vCPUs (Intel Xeon).", "Together these used 2.1 vCPU-minutes."]}}